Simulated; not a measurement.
{"formula": "Sr2YSbO6", "space_group": "P2_1/c", "property": "Raman spectrum", "method": {"name": "harmonic modes at Γ, from force constants, Born charges and Raman tensors by perturbation theory in r²SCAN, with Placzek's formula for a powder's areas at 532 nm and 300 K, off resonance", "program": "The DFT code, with our own scripts for the modes, their symmetries and their areas", "known_error": "In our tests on 40 insulators, half of 110 measured Raman lines were met within 1.4%, and nine in ten within 7%; the line of largest area was the one that is measured strongest in 8 of 10 crystals (whose spectra we took from memory), and no efficiency was set against a measured one."}, "notes": ["Strongest means of largest area. Widths aren't calculated, and a narrow line may stand taller.", "Only a few kinds of bond are examined in naming a mode's motion, so it may also stretch others.", "The values leave out spin–orbit coupling.", "The remaining notes are on the crystal's structure and ground state.", "The gap in r²SCAN is typically 20 to 30% too narrow, by our tests."], "caution": "The crystal's structure or ground state is in some doubt; see the notes after the results.", "structure": {"cell": {"a": 5.814, "b": 5.865, "c": 10.07, "beta": 125.03}, "sites": [["Sr", "4e", 0.2583, 0.0328, 0.7505], ["Y", "2a", 0, 0, 0], ["Sb", "2d", 0.5, 0, 0.5], ["O", "4e", 0.1893, 0.0201, 0.2651], ["O", "4e", 0.2683, 0.7008, 0.039], ["O", "4e", 0.3438, 0.228, 0.0414]], "relaxed_in": "r²SCAN", "starting_structure": "a calculated one from the Materials Project"}, "values": {"lines_allowed_by_symmetry": 24, "strongest_line_cm-1": 743, "strongest_line_percent_of_area": 38, "strongest_line_efficiency_1e-9_per_cm_per_sr": 92, "total_efficiency_1e-9_per_cm_per_sr": 240, "lines": [{"frequency_cm-1": 98, "symmetry": "Ag", "area_percent_of_strongest": 1, "kinetic_energy_and_motion": "Sr 77%, O 23%"}, {"frequency_cm-1": 112, "symmetry": "Ag", "area_percent_of_strongest": 1, "kinetic_energy_and_motion": "Sr 58%, O 42%"}, {"frequency_cm-1": 114, "symmetry": "Bg", "area_percent_of_strongest": "<1", "kinetic_energy_and_motion": "Sr 92%"}, {"frequency_cm-1": 127, "symmetry": "Ag", "area_percent_of_strongest": 3, "kinetic_energy_and_motion": "Sr 93%"}, {"frequency_cm-1": 137, "symmetry": "Bg", "area_percent_of_strongest": "<1", "kinetic_energy_and_motion": "Sr 87%"}, {"frequency_cm-1": 142, "symmetry": "Bg", "area_percent_of_strongest": 9, "kinetic_energy_and_motion": "O 88%"}, {"frequency_cm-1": 151, "symmetry": "Bg", "area_percent_of_strongest": 17, "kinetic_energy_and_motion": "O 72%, Sr 28%"}, {"frequency_cm-1": 154, "symmetry": "Bg", "area_percent_of_strongest": 1, "kinetic_energy_and_motion": "Sr 68%, O 32%"}, {"frequency_cm-1": 171, "symmetry": "Ag", "area_percent_of_strongest": 13, "kinetic_energy_and_motion": "Sr 61%, O 39%"}, {"frequency_cm-1": 214, "symmetry": "Ag", "area_percent_of_strongest": 4, "kinetic_energy_and_motion": "O 94%"}, {"frequency_cm-1": 246, "symmetry": "Ag", "area_percent_of_strongest": 14, "kinetic_energy_and_motion": "O 96%"}, {"frequency_cm-1": 261, "symmetry": "Bg", "area_percent_of_strongest": 2, "kinetic_energy_and_motion": "O 90%"}, {"frequency_cm-1": 338, "symmetry": "Ag", "area_percent_of_strongest": 3, "kinetic_energy_and_motion": "O 99%"}, {"frequency_cm-1": 366, "symmetry": "Bg", "area_percent_of_strongest": 1, "kinetic_energy_and_motion": "O 99%"}, {"frequency_cm-1": 394, "symmetry": "Bg", "area_percent_of_strongest": 6, "kinetic_energy_and_motion": "O 99%"}, {"frequency_cm-1": 404, "symmetry": "Ag", "area_percent_of_strongest": 5, "kinetic_energy_and_motion": "O 100%"}, {"frequency_cm-1": 409, "symmetry": "Ag", "area_percent_of_strongest": 20, "kinetic_energy_and_motion": "O 100%"}, {"frequency_cm-1": 437, "symmetry": "Bg", "area_percent_of_strongest": 7, "kinetic_energy_and_motion": "O 100%"}, {"frequency_cm-1": 560, "symmetry": "Ag", "area_percent_of_strongest": 17, "kinetic_energy_and_motion": "O 100%; stretches Sb–O"}, {"frequency_cm-1": 563, "symmetry": "Bg", "area_percent_of_strongest": 25, "kinetic_energy_and_motion": "O 100%; stretches Sb–O"}, {"frequency_cm-1": 564, "symmetry": "Ag", "area_percent_of_strongest": 10, "kinetic_energy_and_motion": "O 100%; stretches Sb–O"}, {"frequency_cm-1": 695, "symmetry": "Bg", "area_percent_of_strongest": "<1", "kinetic_energy_and_motion": "O 99%; stretches Sb–O"}, {"frequency_cm-1": 729, "symmetry": "Bg", "area_percent_of_strongest": "<1", "kinetic_energy_and_motion": "O 100%; stretches Sb–O"}, {"frequency_cm-1": 743, "symmetry": "Ag", "area_percent_of_strongest": 100, "kinetic_energy_and_motion": "O 100%; stretches Sb–O"}], "optical_modes_by_where_symmetry_allows_them": {"Raman": "12Ag + 12Bg", "infrared": "17Au + 16Bu"}, "mean_electronic_permittivity": 3.7}, "ground_state": {"method": "r²SCAN", "program": "dft", "energy_above_hull_meV_per_atom": 0, "magnetic_order": "none"}, "notes_on_the_results": {"notes": ["In the vibration at 743 cm⁻¹, with the largest move of an atom taken as 0.1 Å, the first-order changes of length include +0.10 Å for Sb–O (1.99 Å long), −0.10 to −0.09 Å for Y–O (2.23 to 2.24 Å long) and −0.02 to 0.00 Å for Sr–O (2.53 to 2.93 Å long, and changing most at 2.55).", "For the three strongest lines, the sites with at least 15% of the kinetic energy are: O2 (35%), O1 (33%) and O3 (32%) in the Ag line at 743 cm⁻¹; O3 (53%) and O2 (47%) in the Bg line at 563 cm⁻¹; O1 (54%), O2 (25%) and O3 (21%) in the Ag line at 409 cm⁻¹. An element's sites are numbered in the structure's order.", "A separate calculation of its harmonic spectrum, by frozen waves, found no imaginary mode at its own wavevectors.", "The remaining notes are on the crystal's structure and ground state.", "Learned potentials relaxed some other structures of this formula and put them higher, and DFT didn't calculate them, so one may still be lower."]}, "run_times": {"this_property": ["r²SCAN DFPT Γ-point phonons, permittivity and Born charges with their ground state (20 atoms, 36 k-points, further k-points of its own for the field's response): 40 s on 16 vCPUs (AMD EPYC).", "r²SCAN DFPT Raman tensors and χ⁽²⁾ with their ground state (20 atoms, 18 k-points, 32-point k-mesh for the density and further k-points of its own for the field's response): 61 s on 16 vCPUs (AMD EPYC).", "Together these used 27 vCPU-minutes."]}}